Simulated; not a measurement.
{"formula": "Ti2O(PO4)2", "space_group": "C2/m", "property": "spin–orbit splittings at the band edges", "method": {"name": "r²SCAN with spin–orbit coupling", "program": "dft", "known_error": "In our tests on 11 semiconductors with no atom heavier than tellurium, r²SCAN's split-off energies were typically 5% under the measured ones (in Carrier and Wei, arXiv:cond-mat/0403409), while its gaps are usually too narrow, and its spin splittings have had only one test against measurement (Sakano et al., arXiv:1205.3005)."}, "notes": ["The bands, and so the gap, were made self-consistent with spin–orbit coupling, with no atom moved.", "The crystal has an inversion, which with time reversal keeps every level twofold, so no band's spins are split.", "Coordinates of k are in the reciprocal axes of the conventional cell.", "The remaining notes are on the crystal's structure and ground state.", "In a wide-gap oxide of Ti, V, Nb, Ta, Mo or W, the gap in r²SCAN is typically 0 to 15% below the measured edge of absorption, by our tests."], "structure": {"cell": {"a": 13.133, "b": 6.316, "c": 9.647, "beta": 131.81}, "sites": [["Ti", "4i", 0.0533, 0, 0.4053], ["Ti", "4i", 0.3163, 0, 0.8604], ["P", "4i", 0.1685, 0, 0.0391], ["P", "4i", 0.4074, 0, 0.6577], ["O", "4i", 0.0249, 0, 0.8448], ["O", "4i", 0.1143, 0, 0.659], ["O", "4i", 0.2616, 0, 0.5887], ["O", "4i", 0.2765, 0, 0.0219], ["O", "4i", 0.4851, 0, 0.8687], ["O", "8j", 0.0665, 0.3049, 0.4051], ["O", "8j", 0.1841, 0.1972, 0.1444]], "relaxed_in": "r²SCAN", "starting_structure": "a guess, made by putting other elements into another crystal's structure, and relaxing or resizing it with learned potentials"}, "values": {"r²SCAN_gap_without_the_coupling_eV": 3.04, "r²SCAN_gap_with_the_coupling_eV": 3.04, "valence_top_at": "zone-boundary point k = (1, 0, 0)", "conduction_bottom_at": "near k = (1, 0.47, −0.49)", "valence_spin_splitting_meV": 0, "valence_spin_splitting_coefficient_α_eV_Å": 0, "conduction_spin_splitting_meV": 0, "conduction_spin_splitting_coefficient_α_eV_Å": 0}, "ground_state": {"method": "r²SCAN", "program": "dft", "energy_above_hull_meV_per_atom": 0, "magnetic_order": "none"}, "notes_on_the_results": {"notes": ["Without the coupling, neither edge is a threefold level that lies clear of the other bands, so no split-off energy is given."]}, "run_times": {"this_property": ["r²SCAN+SOC single point with band energies (26 atoms, 36 k-points, with a search for the band edges over many further k-points): 29 s on 16 vCPUs (AMD EPYC)."]}}